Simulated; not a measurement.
{"fragment": "CH3CH2CH2CH2", "formula": "C4H9", "face": "hexagonal MoSi₂(10-11)", "about": "Part of a network of reactions for the thermal atomic layer deposition of MoSi2 on itself. The slab was cut from the crystal at rev-vdW-DF2's lattice (a = 4.612, c = 6.600 Å), and is 6.8 Å thick, with its lowest 45% of atoms held and Si outermost. In rev-vdW-DF2 it had the lowest surface energy, by only 0.7%, of 24 endings of 6 low-index faces that aren't polar, each in its smallest cell, at chemical potentials midway between those of the film's equilibria with its two neighbouring solids. In rev-vdW-DF2's tests of this slab with Cl, CO and an adatom, a finer k-mesh than the energies' moved an energy of adsorption by up to 0.02 eV (1.5%), a wider cell (where the site was the same) by 0.02 eV (1.3%), and more held layers by 0.03 eV (2.0%), where the percentages are of those energies' mean size. The solid MoSi2 of a cycle's reactions is the usual form, against which this one's static energy is +0.028 eV an atom in rev-vdW-DF2. The film is taken to be this form of the crystal, though it may grow in another, or be amorphous.", "method": "Plane-wave PAW DFT. rev-vdW-DF2 made the structures and vibrations, from starts that learned potentials proposed, and r²SCAN+rVV10, optB88-vdW and RPBE are single points on those structures. optB88-vdW is close kin to rev-vdW-DF2, so their agreement shows little, and RPBE has no dispersion, so it binds large fragments too weakly. A star marks what is adsorbed. Each fragment is alone in its cell on a clean face, where a film that grows is crowded and rough. Energies are electronic, with no zero-point energy unless they say so. The slab is Mo18Si42, with its lowest 27 atoms held, in a cell of 1.07 nm² by 25 Å, with a dipole correction. Its k-mesh is 2×2 shifted for structures and 3×3 for energies, which are extrapolated from a Gaussian smearing of 0.2 eV. Each energy had a search for lower electronic states. rev-vdW-DF2's also tested for a magnet, and the other methods have spin only where it found one. Free molecules and solids were relaxed in rev-vdW-DF2 too, in cells and meshes of their own, and each method has one cutoff for them and the slab. Atoms count as bonded within 1.22 times the sum of their covalent radii plus 0.1 Å, and hollows of different stacking aren't told apart. Wavenumbers are with the slab held still, so by the reduced mass the stretch of a bond to one of its atoms is too low, by up to about half where that atom is much the lighter.", "search": "The learned potential PET-MAD relaxed 112 starts, which were made by docking it at random sites. It then tried 64 changes to the lowest. Another learned potential relaxed 144 more starts. DFT relaxed 5 of the proposed structures.", "known_errors": ["Against 9 binding energies of H, O and small molecules on Ru, Rh and Ir, derived from measurements, the mean absolute error was 0.33 eV (29% of the mean size) in rev-vdW-DF2, 0.49 (43%) in r²SCAN+rVV10, 0.33 (29%) in optB88-vdW and 0.29 (25%) in RPBE. In rev-vdW-DF2, all of them were too strong. RPBE's error is mostly that of NH₃ and two alkanes, which it binds too weakly or not at all. In rev-vdW-DF2, 7 differences between them of over 0.2 eV (0.61 on average) were 25% off, and 100% had the right sign. So rev-vdW-DF2 missed our pass mark (0.2 eV and 25%, with differences under 50% off and 85% right in sign). Trends between faces are barely tested. No measured case had a halogen, a precursor or a large ligand, or was on Mo or a compound.", "A random 75 early fragments were searched again, about three times as hard and from another seed. In rev-vdW-DF2 that found a state over 0.1 eV lower (3% of a mean formation energy) in 6 of them, by at most 0.8 eV. The larger ones among them had had about 50 to 65 starts on PET-MAD, where later ones have 112."], "formation_energy_eV": {"reaction": "4 CH4(g) → CH3CH2CH2CH2* + 3.5 H2(g)", "rev-vdW-DF2": 1.7, "r²SCAN+rVV10": 1.89, "optB88-vdW": 1.66, "RPBE": 2.88, "range": "1.22 eV, 60% of their mean size (0.23 eV without RPBE)", "signs": "agree"}, "in_rev-vdW-DF2": {"bonded": "C to 1 Si", "bonds_to_the_slab_Å": {"C1–Si(s)": [1.91]}, "own_bonds_Å": {"C1–C4": 1.54, "C4–C7": 1.53, "C7–C10": 1.53}, "bader_charge_e": -0.61, "bader_charges_e": {"C1": -0.67, "C4": 0.05, "C7": 0.05, "C10": 0.03}, "work_function_eV": {"clean": 5.07, "with_it": 4.61}, "largest_move_of_a_slab_atom_Å": 0.39, "poses_and_their_eV_above_it_on_the_structures_mesh": [["C to 1 Si", 0.0], ["C to 1 Si", 0.02]], "structure_Å": "C1 0.00 0.00 1.83; H2 1.07 0.04 2.11; H3 -0.34 -1.03 2.02; C4 -0.82 1.01 2.66; H5 -0.47 0.97 3.70; H6 -0.61 2.04 2.31; C7 -2.32 0.76 2.62; H8 -2.67 0.74 1.57; H9 -2.53 -0.25 3.02; C10 -3.11 1.81 3.39; H11 -2.81 1.85 4.45; H12 -4.19 1.60 3.36; H13 -2.96 2.81 2.95; Si(s) -0.09 0.36 -0.05"}, "run_times": ["a search for a fragment's poses with the learned potential PET-MAD (73 atoms): 716 s on 16 vCPUs (Intel Xeon).", "relaxations with a learned potential, and not DFT (73 atoms): 26 s on one shared H100.", "rev-vdW-DF2 relaxation of a slab, 6 runs (60 to 73 atoms): 35 to 228 s each on 16 vCPUs (AMD EPYC, Intel Xeon).", "rev-vdW-DF2 single point on a slab, with a search for lower electronic states, 3 runs (60 to 73 atoms): 21 to 160 s each on 16 vCPUs (AMD EPYC, Intel Xeon).", "r²SCAN+rVV10 single point on a slab, with a search for lower electronic states, 2 runs (60 to 73 atoms): 94 to 117 s each on 16 vCPUs (Intel Xeon).", "optB88-vdW single point on a slab, with a search for lower electronic states, 2 runs (60 to 73 atoms): 38 to 65 s each on 16 vCPUs (Intel Xeon).", "RPBE single point on a slab, with a search for lower electronic states, 2 runs (60 to 73 atoms): 26 to 33 s each on 16 vCPUs (AMD EPYC, Intel Xeon).", "rev-vdW-DF2 force constants of an adsorbate by finite differences in the DFT code, 3 runs (73 atoms): 239 to 271 s each on 16 vCPUs (AMD EPYC)."]}